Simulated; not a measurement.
{"formula": "TaV5W6", "space_group": "Immm", "property": "optical response and colour of a metal", "method": {"name": "r²SCAN", "program": "dft", "known_error": "In our tests on 21 metals, its reflectance near 633 nm missed the measured one by 4 percentage points in the median, but by 19 to 28 in copper, TiN and AuAl₂, and in an earlier test by 38 in VN."}, "notes": ["The spectrum is that of independent particles, without local fields or spin–orbit coupling. The free electrons' damping isn't calculated, but taken as 0.1 eV. The transitions between bands are smeared by 0.1 eV, and their lifetimes, which would smooth peaks and dips, are left out.", "A reflectance is a flat surface's at normal incidence, and the colour is that of its mirror reflection in daylight. They and ε are means over polarisations. The film is free-standing and has that mean ε, and the sunlight is AM1.5G. The sphere is far smaller than the wavelength, and a value for a range is a mean over photon energy.", "The lowest plasmon is taken as the first energy at which ε₁ rises through zero with an ε₂ under 2, or under 5 if that zero is sharp."], "values": {"unscreened_plasma_energy_of_free_electrons_eV": 7.05, "least_unscreened_plasma_energy_over_polarisations_eV": 6.72, "polarisation_of_plasmon_and_onset": "along b", "lowest_plasmon_eV": null, "interband_onset_eV": null, "reflectance_percent": {"450 nm": 55, "550 nm": 56, "633 nm": 57, "650 nm": 57}, "permittivity_at_633_nm": {"ε1": 0.18, "ε2": 24}, "interband_ε2": {"0.5 eV": 38, "0.75 eV": 26, "1 eV": 25, "1.25 eV": 23, "1.5 eV": 24, "2 eV": 24, "3 eV": 20, "5 eV": 23}, "colour_CIELAB": {"L*": 79, "a*": 0, "b*": 1, "C*": 1}, "sunlight_absorbed_by_an_opaque_piece_percent": 35, "daylight_through_a_10_nm_film_percent": 18, "width_of_hyperbolic_range_eV": 0.0, "absorption_of_a_small_sphere_in_water_um2_per_um3": {"400 to 700 nm": 11, "700 to 1350 nm": 4.8}, "mean_interband_ε2_from_800_to_2500_nm": 26}, "structure": {"cell": {"a": 4.39, "b": 6.199, "c": 13.092}, "sites": [["Ta", "2a", 0, 0, 0], ["V", "2d", 0.5, 0, 0.5], ["V", "4i", 0, 0, 0.3328], ["V", "4j", 0.5, 0, 0.1676], ["W", "4h", 0, 0.2428, 0.5], ["W", "8l", 0, 0.2537, 0.1696]], "relaxed_in": "r²SCAN", "starting_structure": "a calculated one from the Alexandria database"}, "ground_state": {"method": "r²SCAN", "program": "dft", "energy_above_hull_meV_per_atom": 54, "magnetic_order": "none"}, "notes_on_the_results": {"notes": ["The free electrons' plasma energy is 7.05 eV (6.7 along a, 7.6 along b and 6.8 along c). The plasmon is given for light polarised along b, where the crystal conducts best. That polarisation's ε₁ first rises through zero at 1.93 eV, but with an ε₂ of 24 that is too damped to count as a plasmon. That polarisation has no plasmon up to 24 eV.", "Up to 8 eV, the mean ε₂ of the transitions between bands has a local peak of 23 at 5.0 eV. For light polarised along b, the ε₂ of the transitions between bands is already over 1 at 0.3 eV, the lowest energy that is looked at, so no onset is given.", "Between 0.5 and 5 eV, a small sphere of it in water absorbs with its most prominent peak at 4.40 eV, where its cross-section for each volume is 29 μm² per μm³ and ε is −0.07 + 15i for the polarisation that absorbs most. The sphere's plasmon needs ε₁ near −3.5 and a small ε₂.", "From 2.73 eV to 2.80 eV, ε₁ is negative for one polarisation and positive for another. But to count as hyperbolic it has to be larger in size than ε₂ in both, and no such range is 0.05 eV wide. Within that stretch it comes nearest at 2.76 eV, where ε is 0.28 + 21i along a, −0.06 + 22i along b and 0.08 + 22i along c."]}, "run_times": {"this_property": ["r²SCAN single point with independent-particle optics (12 atoms, 320 k-points, 160-point k-mesh for the optics, 199 bands, k·p interpolation between the k-points): 5.8 min on 4 vCPUs (Intel Xeon)."]}}